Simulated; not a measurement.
{"formula": "Sc2Rh3Al", "space_group": "P4/mmm", "property": "relaxed structure and formation energy", "method": {"name": "r²SCAN", "program": "dft", "known_error": "On alloys and other crystals with few anions or none in our tests, it missed measured formation enthalpies by 0.05 eV per atom and volumes by 1.5% on average. Its competing phases and elements may have used any of our builds. Put on one zero, their energies agreed within 0.13 meV per atom in nine of ten, but about one magnetic run in fifty ended in another state."}, "notes": ["A learned potential took the relaxation's first steps, and DFT finished it. No distortion of lower symmetry was looked for, except any that an order of spins or orbitals brings, so the crystal may be unstable against one.", "The hull is built from a list of measured and predicted phases of these elements, in the same method. Most of those were relaxed by a learned potential and then loosely by DFT, which in a few left the potential's cell as it was.", "In our tests the cohesive energies of 22 transition metals missed by 0.4 eV per atom on average, and a compound carries its elements' errors in proportion.", "The states at the Fermi level are averaged over about 0.1 eV.", "A label such as Rh1 counts that element's sites, in the structure's order.", "The formation energy is relative to hcp Sc (ferromagnetic in r²SCAN, unlike the real metal; the moments lower that metal by about 40 meV per Sc atom), fcc Rh and fcc Al.", "Our list of phases has no other structure of this formula, so none was compared."], "structure": {"cell": {"a": 3.139, "c": 9.381}, "sites": [["Sc", "2g", 0, 0, 0.1735], ["Rh", "1c", 0.5, 0.5, 0], ["Rh", "2h", 0.5, 0.5, 0.3474], ["Al", "1b", 0, 0, 0.5]], "relaxed_in": "r²SCAN", "before_relaxation": {"source": "a calculated one from the Alexandria database", "space_group": "P4/mmm", "cell": {"a": 3.16, "c": 9.443}, "sites": [["Sc", "2g", 0, 0, 0.1735], ["Rh", "1c", 0.5, 0.5, 0], ["Rh", "2h", 0.5, 0.5, 0.3478], ["Al", "1b", 0, 0, 0.5]]}}, "values": {"formation_energy_eV_per_atom": -1.082, "energy_above_hull_meV_per_atom": 50, "cohesive_energy_eV_per_atom": 5.74, "band_gap_eV": 0.0, "states_at_fermi_level_per_eV_per_atom": 0.26, "unenhanced_sommerfeld_coefficient_mJ_per_K2_per_mol_of_atoms": 0.6, "density_g_per_cm3": 7.65, "volume_Å3_per_atom": 15.41, "magnetic_order": "none", "dimensions_of_bonding": 3, "is_polar": false, "nearest_neighbours_Å": {"Rh–Al": 2.64, "Sc–Rh": 2.75}, "neighbours": {"Sc": "8 Rh at 2.75 Å, 1 Al at 3.06 Å and 5 Sc (4 at 3.14 and 1 at 3.26 Å)", "Rh1": "8 Sc at 2.75 Å and 4 Rh at 3.14 Å", "Rh2": "4 Al at 2.64 Å, 4 Sc at 2.75 Å and 5 Rh (1 at 2.86 and 4 at 3.14 Å)", "Al": "8 Rh at 2.64 Å and 2 Sc at 3.06 Å"}, "shortest_distances_of_other_pairs_Å": {"Al–Al": 3.14}, "lowest_mixture_of_other_formulas": [{"formula": "ScRh2Al", "space_group": "Fm-3m", "share_of_atoms": 0.667, "formation_energy_eV_per_atom": -1.161, "structure_is_from": "the Materials Project"}, {"formula": "ScRh", "space_group": "Pm-3m", "share_of_atoms": 0.333, "formation_energy_eV_per_atom": -1.075, "structure_is_from": "the Materials Project"}], "energy_above_that_mixture_meV_per_atom": 50}, "notes_on_the_results": {"notes": ["No lower state came from starting with parallel spins.", "Its electrons could fill whole bands, but these overlap the next by at least 0.75 eV."]}, "run_times": {"relaxation_and_ground_state": ["The learned potential PET-MAD, first guess at the structure, which DFT may not use (6 atoms): 11 s on 4 vCPUs (Intel Xeon).", "r²SCAN single point, 5 runs (6 atoms): from 8 s (384 k-points, light settings) to 12 s (968 k-points) on 4 vCPUs, summing to 52 s.", "r²SCAN relaxation (6 atoms, 392 k-points, 5 steps): 9 s on 4 vCPUs (AMD EPYC).", "r²SCAN relaxation (6 atoms, 968 k-points, 4 steps): 7 s on 16 vCPUs (Intel Xeon).", "r²SCAN single point with band energies (6 atoms, 486 k-points, bands at 234 k-points): 11 s on 4 vCPUs (AMD EPYC).", "Together these used 7.4 vCPU-minutes."]}}